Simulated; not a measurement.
{"material": "amorphous Al₈₇Mg₁₃ oxide", "nominal_atomic_percent": {"Al": 35.73, "Mg": 5.34, "O": 58.93}, "how_its_cells_were_made": "The learned potential PET-MAD-S 1.6 cooled 6 melts of about 101 atoms (starting temperature 3100 to 3500 K) at 68 to 77 K/ps, with its pressure corrected to DFT's, to 45% of their starting temperature, and then to 300 K in a few ps. VASP, in r²SCAN+rVV10 without spin, then relaxed each glass's atoms and volume at 0 K. Springs kept the hot anions from pairing. So fast a quench leaves more disorder than a real glass has, and the composition may really crystallise or unmix.", "cell": "Number 1 of 6. One cell's values scatter about the glass's.", "atoms_in_the_cell": {"Al": 36, "Mg": 5, "O": 59}, "structure": {"method": "A learned potential's quench, last relaxed in r²SCAN+rVV10 by our DFT code.", "cubic_cell_side_angstrom": 10.352, "positions_angstrom": {"Al": [[10.08, 0.23, 0.16], [7.04, 1.23, 0.08], [8.71, 0.37, 2.4], [8.89, 5.72, 0.18], [8.68, 6.2, 7.46], [0.99, 9.29, 3.42], [9.35, 2.96, 0.81], [1.61, 2.38, 6.47], [3.92, 0.37, 7.38], [3.75, 3.58, 8.25], [6.02, 6.8, 0.9], [4.67, 0.17, 2.4], [1.28, 5.24, 7.51], [2.8, 9.42, 0.14], [2.98, 6.22, 10.07], [2.79, 5.82, 4.86], [1.7, 1.46, 1.65], [6.28, 2.34, 7.77], [9.91, 8.94, 6.45], [8.49, 4.54, 3.54], [1.2, 6.36, 2.21], [7.74, 7.18, 4.92], [8.11, 8.63, 9.95], [2.86, 1.5, 4.34], [8.76, 7.71, 2.44], [0.69, 3.76, 3.58], [9.09, 3.69, 6.44], [4.34, 1.34, 9.98], [3.17, 3.84, 1.24], [7.02, 9.95, 7.43], [9.05, 1.45, 7.93], [4.97, 7.86, 5.81], [6.72, 9.74, 4.3], [5.7, 5.28, 6.32], [5.36, 5.13, 3.4], [0.6, 7.68, 9.19]], "Mg": [[6.08, 3.9, 0.43], [2.18, 8.2, 6.23], [4.93, 8.1, 8.56], [3.87, 7.96, 2.9], [6.16, 2.43, 2.88]], "O": [[8.6, 6.29, 3.61], [6.1, 6.56, 4.95], [5.57, 0.82, 1.02], [7.12, 5.48, 0.45], [4.83, 3.95, 2.0], [7.44, 0.87, 8.74], [5.2, 9.37, 3.6], [4.28, 4.84, 4.82], [3.56, 1.85, 8.42], [1.95, 6.23, 6.3], [9.84, 8.98, 9.83], [8.82, 7.52, 6.29], [5.23, 6.59, 2.43], [2.25, 3.78, 7.35], [3.67, 4.44, 9.79], [9.8, 9.3, 2.51], [0.68, 9.12, 5.12], [0.76, 8.42, 7.61], [7.89, 2.65, 7.16], [1.47, 0.18, 0.42], [8.97, 6.85, 9.11], [3.22, 2.03, 0.78], [3.68, 9.4, 1.59], [1.44, 5.4, 3.71], [4.66, 7.01, 10.15], [1.89, 0.49, 3.21], [7.52, 5.19, 6.61], [1.74, 3.16, 2.21], [9.54, 3.82, 4.76], [4.4, 1.55, 3.5], [7.86, 8.55, 3.8], [9.73, 1.65, 9.57], [6.48, 9.01, 5.93], [9.95, 5.01, 7.24], [8.8, 10.22, 6.96], [5.64, 0.82, 7.05], [3.53, 7.48, 4.77], [9.93, 6.66, 1.4], [9.63, 3.95, 2.34], [9.52, 4.23, 10.04], [1.71, 2.81, 4.75], [7.42, 0.83, 3.5], [7.51, 7.86, 1.09], [5.24, 3.78, 7.28], [1.78, 7.9, 2.75], [6.82, 4.11, 3.66], [7.57, 2.59, 1.11], [2.78, 1.04, 6.09], [5.01, 6.66, 7.19], [2.48, 5.57, 1.29], [1.45, 6.01, 9.03], [2.13, 7.91, 10.11], [10.3, 2.26, 6.91], [8.18, 10.32, 0.71], [3.93, 8.99, 6.9], [6.84, 8.71, 8.72], [4.0, 10.01, 9.29], [10.05, 1.43, 1.71], [5.76, 2.44, 9.53]]}}, "density": {"method": "The volume that VASP's r²SCAN+rVV10 gave after the learned potential's quench.", "known_error": "It was 4% from the measured density (root mean square) in 45 oxide glasses and dense films.", "g_per_cm3": 3.05}, "thermal_conductivity": {"method": "Calculated by the harmonic theory of Allen and Feldman, in r²SCAN+rVV10 without spin, by our plane-wave PAW DFT code. That relaxed the cell's atoms again at its volume, to 0.003 eV/Å, and found its force constants by perturbation theory, at 500 eV and Γ. They were interpolated to 4×4×4 wavevectors, with the long-ranged forces of the Born charges. A mode's diffusivity sums its couplings to the others by the heat flux, and we gave that sum's delta function a Gaussian's standard deviation of 1.5 meV, which is four spacings of the lower half of the modes. The modes have Bose–Einstein statistics, and the structure is frozen at every temperature. Anharmonicity, the long free paths of sound waves, any electrons' heat and a film's interfaces are left out.", "known_error": "It usually reads low, and it failed its check on films. For about 55 bulk oxide glasses at room temperature, it gave a median 0.8 of the measured value, and 0.65 to 1.1 for eight in ten. About a quarter of those were measured as diffusivities, which we multiplied by our own heat capacities. For 19 oxide and nitride films the median was 0.8 too, but that range was 0.5 to 1.6, and it predicted the changes between one laboratory's films no better than assuming none. In–Zn and In–Ga–Zn oxides read 0.45 to 0.75, and no oxide of Hf or Zr could be checked. Other temperatures are nearly unchecked, and the cold values can be much lower still, as Si₃N₄'s was at 100 K.", "at_300_k_w_per_m_k": 1.51, "along_x_y_and_z_at_300_k_w_per_m_k": [1.53, 1.54, 1.45], "by_temperature_w_per_m_k": {"100 K": 0.569, "150 K": 0.912, "200 K": 1.18, "250 K": 1.37, "300 K": 1.51, "400 K": 1.69, "500 K": 1.79, "600 K": 1.86}}, "dielectric_response": {"method": "Perturbation theory in r²SCAN+rVV10 by our DFT code, on a shifted 2×2×2 mesh, with the ions' part from the harmonic modes at Γ. One soft mode can dominate that part in a cell.", "known_error": "These weren't themselves checked against measurements. In 356 oxide cells both constants were a median 2% above those of a method in VASP, whose static constant erred by about 25% against measured oxides. That one was 1.6 to 1.8 times too high for five of nine films with much La or Zr, and only 0.4 to 0.6 of the four highest measured constants, those of Nb₂O₅, SrTa₂O₆, LaLuO₃ and a bismuth borate.", "electronic_dielectric_constant": 2.75, "static_dielectric_constant": 9.0, "mean_born_charges_e": {"Al": 2.7, "Mg": 2.01, "O": -1.82}}, "run_times": ["r²SCAN+rVV10 relaxation, perturbation theory with a field and Allen–Feldman sums in our DFT code (100 atoms): 357 s on 16 vCPUs (AMD EPYC)."]}